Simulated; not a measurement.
{"formula": "Ca2Cu3O4Br2", "space_group": "I4/mmm", "property": "magnetic ground state among collinear orders", "method": {"name": "r²SCAN+U (U = 3 eV on Cu)", "program": "dft", "known_error": "It can choose the wrong order, or give one to a crystal that really has none, and on three antiferromagnets of divalent Cu in our tests, r²SCAN with a U made the strongest coupling 1.3 to 1.9 times the measured one. Its competing phases and elements may have used any of our builds. Put on one zero, their energies agreed within 0.13 meV per atom in nine of ten, but about one magnetic run in fifty ended in another state."}, "notes": ["The moments are spins alone, and a site's is that within a sphere whose radius is about 0.4 of its atom's shortest bond.", "A label such as Cu1 counts that element's sites, in the structure's order.", "In our tests on ten oxides and oxychlorides of divalent Cu, the gap in r²SCAN with a U missed measured ones by 0.4 eV on average, and was from 1.0 too narrow to 0.4 too wide."], "caution": "Some of these results are doubtful; see the notes after them.", "structure": {"cell": {"a": 5.425, "c": 12.572}, "sites": [["Ca", "4e", 0, 0, 0.3744], ["Cu", "2a", 0, 0, 0], ["Cu", "4c", 0, 0.5, 0], ["O", "8h", 0.2558, 0.2558, 0], ["Br", "4d", 0, 0.5, 0.25]], "relaxed_in": "r²SCAN+U (U = 3 eV on Cu)", "starting_structure": "a calculated one from the Open Quantum Materials Database"}, "values": {"magnetic_order": "ferrimagnetic", "kind_of_order_is_decided_in_this_method": false, "net_moment_μB_per_formula_unit": 1.0, "magnetisation_T": 0.063, "site_moments_μB": {"Cu1": 0.68, "Cu2": [0.6, -0.6], "O": 0.08}, "list_of_orders": [{"order": "the ground state's order (spins opposed in half of the Cu1–Cu2 pairs at 2.71 Å, all of the Cu2–Cu2 pairs at 3.84 Å and all at 6.29 Å)", "energy_meV_per_magnetic_atom": -127}, {"order": "spins opposed in half of the Cu1–Cu2 pairs at 2.71 Å, all of the Cu2–Cu2 pairs at 3.84 Å and none at 6.29 Å", "energy_meV_per_magnetic_atom": -127}, {"order": "spins opposed in 1/4 of the Cu1–Cu2 pairs at 2.71 Å, half of the Cu2–Cu2 pairs at 3.84 Å and half at 6.29 Å", "energy_meV_per_magnetic_atom": -84}, {"order": "parallel spins", "energy_meV_per_magnetic_atom": 0}]}, "ground_state": {"method": "r²SCAN+U", "program": "dft", "energy_above_hull_meV_per_atom": 22}, "notes_on_the_results": {"notes": ["By their coarse meshes of k-points, the list's energies can be several meV off.", "The magnetic order is undecided, since the lowest states are too close to rank with confidence. One of them has opposed spins and no net moment, and the values are for another. Spins are opposed in half of the Cu1–Cu2 pairs at 2.71 Å and in all of the Cu2–Cu2 pairs at 3.84 Å. The pairs that O or Br bridges at over 140° are Cu–O–Cu at 3.84 Å (177°), all opposed; and Cu–Br–Cu at 6.29 Å (180°), all opposed.", "This is the lowest state found from 11 collinear starts. The list's distances and energies, per Cu, are from rougher runs with fewer k-points, on the structure relaxed from parallel spins. With the full k-points, and relaxed only where that promised a gain, this state lies 119 meV per Cu below parallel spins. Relaxing this order promised next to no gain, so its structure is the one to which the parallel start relaxed. The gap depends on the order: in r²SCAN+U and on the same k-points, another state, with opposed spins and no net moment, has a gap that is 0.05 eV narrower. The list leaves out further states, from −69 up. In the list, the state at 0 is a metal.", "The electrons with a U may settle in several states, and this is the lowest that a search found in this cell."]}}